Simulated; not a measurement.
{"material": "Ta₂Se on 3C-SiC(001)", "family": "contacts to silicon carbide", "design": {"semiconductor": "3C-SiC", "face": "(001)", "contact": "Ta2Se"}, "name": "Ta₂Se on 3C-SiC(001)", "semiconductor": "3C-SiC", "semiconductor_face": "(001)", "contact": "Ta2Se", "contact_structure": "relaxed from COD 1540056", "contact_space_group": "P4/nmm", "spin": "none, so any magnetic order is left out", "terminating_element": null, "segregated_element": null, "method": "Periodic cells of alternating semiconductor and contact, each with two interfaces and its own orientation of the contact, which takes the strain. The learned potential PET-MAD chose each cell's endings and arrangement. Our DFT code then relaxed all but the semiconductor's middle in r²SCAN (PAW, 480 eV). A barrier joins r²SCAN's Fermi level to the bulk's HSE06 band edges through the electrostatic potential in that middle, with spin–orbit coupling in the valence edge. It and the interface energy are means of the cell's two interfaces. The interface energy is against the bulk semiconductor and the strained contact, whose strain energy is the learned potential's, at the chemical potentials given, which are in the middle of any range that is left free, and against the pure element for any added atoms. That with no reservoir has each cell at the potentials that favour it least, of those that the two crystals allow. A relaxation has settled once its forces are under 0.12 eV/Å and the next step promises under 0.03 eV, or once they are under 0.35 eV/Å and two steps have gained under 0.03 eV.", "check_against_measurements": {"summary": "This method failed its comparison with measurements on such contacts. Against 8 published barriers of cleanly laid or reacted contacts on bare 6H-SiC, it was 0.39 eV off (root mean square), and 0.18 eV too high on average. Seven more, on oxygen-covered 3C-SiC, were 0.71 eV too low. Over all 15, the difference between two contacts was 0.51 eV off, which is worse than the 0.41 eV of predicting none, and had the right sign in only 12 of 23 pairs that differ by 0.2 eV or more. Most compounds, and interface energies, are unchecked. The calculated gaps are 0.11 to 0.14 eV under the measured ones in Hara's thesis (Kyoto University). So these values are this method's, and aren't known to be a real contact's.", "properties": {}}, "notes": ["with one cell, the barrier is that of the arrangement found, and another search could give a different one", "every interface is clean and at 0 K; the search lets the outer 3 to 4 Å of each crystal mix, which for a reactive metal can take up most or all of the contact, as that may be only 11 Å thick", "the search is short and can miss the lowest arrangement, and the barriers have no image lowering or band bending", "the k-mesh is shifted to leave out the zone's centre, so states at a band's very edge aren't sampled; a negative barrier means that the Fermi level lies in the band, and its size is rough", "VASP supplied the band edges' small steps from the k-mesh to the true extrema, and the spin–orbit shift"], "caution": "Some of these results are doubtful; see the notes after them.", "electron_barrier_eV": -0.28, "hole_barrier_eV": 2.5, "hse06_band_gap_eV": 2.22, "interface_energy_J_per_m2": 1.04, "interface_energy_with_no_reservoir_J_per_m2": 2.4, "values_are": "means over the cells", "cells_without_a_result": 0, "barrier_standard_error_eV": 0.27, "barrier_standard_error_is": "from the 0.27 eV by which such a contact's cells usually scatter", "chemical_potentials_against_the_elements_eV": {"Si": -0.36, "C": -0.36, "Ta": -0.39, "Se": -0.79}, "cells": [{"contact_face": "(001)", "contact_strains_percent": [2.0, 2.0], "area_angstrom2": 47.4, "formula": "C45Se16Si50Ta16", "electron_barrier_eV": -0.28, "hole_barrier_eV": 2.5, "interface_energy_J_per_m2": 1.04, "k_mesh": [4, 4, 1], "largest_force_eV_per_angstrom": 0.081, "relaxation_settled": true, "thickest_mixed_layer_angstrom": 0.0, "contact_atoms": 32, "contact_atoms_over_3.6_angstrom_from_the_semiconductors": 24, "structure_from_the_learned_potential": {"lattice_angstrom": [[3.079, 6.157, 0.0], [-6.157, 3.079, 0.0], [0.821, 2.182, 36.502]], "species": ["Se", "Se", "Se", "Se", "Se", "Se", "Se", "Se", "Si", "Si", "Si", "Si", "Si", "C", "C", "C", "C", "C", "Si", "Si", "Si", "Si", "Si", "C", "C", "C", "C", "C", "Si", "Si", "Si", "Si", "Si", "C", "C", "C", "C", "C", "Si", "Si", "Si", "Si", "Si", "C", "C", "C", "C", "C", "Si", "Si", "Si", "Si", "Si", "C", "C", "C", "C", "C", "Si", "Si", "Si", "Si", "Si", "C", "C", "C", "C", "C", "Si", "Si", "Si", "Si", "Si", "C", "C", "C", "C", "C", "Si", "Si", "Si", "Si", "Si", "C", "C", "C", "C", "C", "Si", "Si", "Si", "Si", "Si", "C", "C", "C", "C", "C", "Si", "Si", "Si", "Si", "Si", "Se", "Se", "Se", "Se", "Se", "Se", "Se", "Se", "Ta", "Ta", "Ta", "Ta", "Ta", "Ta", "Ta", "Ta", "Ta", "Ta", "Ta", "Ta", "Ta", "Ta", "Ta", "Ta"], "cartesian_positions_angstrom": [[-1.547, 1.585, -15.272], [-3.087, 6.202, -15.266], [-4.626, 3.123, -15.254], [-0.008, 4.664, -15.24], [0.078, 1.954, -11.943], [-0.077, 7.296, -11.943], [-2.727, 4.518, -11.909], [-3.43, 7.808, -11.91], [-4.475, 4.661, -10.396], [-1.682, 7.667, -10.397], [-1.539, 1.546, -10.372], [-1.19, 4.62, -10.262], [1.188, 4.627, -10.263], [-4.619, 3.084, -9.349], [-1.532, 3.054, -9.252], [1.53, 6.192, -9.252], [-1.558, 6.181, -9.248], [-4.601, 6.145, -9.248], [-3.082, 3.083, -8.188], [-6.155, 3.083, -8.188], [-3.079, 6.161, -8.155], [-0.01, 6.207, -8.146], [0.009, 3.038, -8.147], [-0.0, 4.622, -7.106], [-3.086, 4.614, -7.092], [-3.073, 7.708, -7.092], [0.007, 1.518, -7.072], [-3.087, 1.569, -7.071], [-1.54, 4.617, -5.995], [1.54, 4.624, -5.995], [-1.539, 1.542, -5.982], [-1.544, 7.706, -5.98], [-4.614, 4.612, -5.981], [-4.618, 3.08, -4.895], [1.54, 3.082, -4.909], [1.536, 6.158, -4.905], [-1.537, 3.082, -4.905], [-1.54, 6.157, -4.909], [0.0, 6.157, -3.81], [-3.079, 3.079, -3.81], [-3.079, 6.157, -3.81], [0.0, 0.0, -3.81], [0.0, 3.079, -3.81], [-3.079, 1.539, -2.721], [-3.079, 4.618, -2.721], [-3.079, 7.696, -2.721], [0.0, 1.539, -2.721], [0.0, 4.618, -2.721], [1.539, 4.618, -1.633], [-1.539, 1.539, -1.633], [-1.539, 4.618, -1.633], [-1.539, 7.696, -1.633], [-4.618, 4.618, -1.633], [1.539, 6.157, -0.544], [-1.539, 3.079, -0.544], [-1.539, 6.157, -0.544], [-4.618, 3.079, -0.544], [1.539, 3.079, -0.544], [-3.079, 6.157, 0.544], [0.0, 0.0, 0.544], [0.0, 3.079, 0.544], [0.0, 6.157, 0.544], [-3.079, 3.079, 0.544], [-3.079, 7.696, 1.633], [0.0, 1.539, 1.633], [0.0, 4.618, 1.633], [-3.079, 1.539, 1.633], [-3.079, 4.618, 1.633], [-1.539, 4.618, 2.721], [-1.539, 7.696, 2.721], [-4.618, 4.618, 2.721], [1.539, 4.618, 2.721], [-1.539, 1.539, 2.721], [-1.539, 6.157, 3.81], [-4.618, 3.079, 3.81], [1.539, 3.079, 3.81], [1.539, 6.157, 3.81], [-1.539, 3.079, 3.81], [-0.003, 3.077, 4.9], [-0.006, 6.151, 4.889], [-3.078, 3.076, 4.889], [-3.072, 6.158, 4.888], [0.003, -0.003, 4.9], [-3.054, 4.622, 5.979], [-0.024, 7.686, 5.979], [-3.071, 7.687, 5.998], [-0.007, 4.622, 5.998], [-0.0, 1.536, 6.011], [-4.572, 4.622, 7.054], [-1.584, 1.525, 7.054], [1.54, 4.613, 7.061], [-1.539, 4.616, 7.094], [-1.539, 7.689, 7.094], [1.522, 6.134, 8.155], [-4.6, 6.17, 8.154], [-1.568, 3.066, 8.158], [-4.588, 3.081, 8.159], [-1.539, 6.152, 8.254], [-0.002, 2.722, 9.166], [0.005, 0.344, 9.168], [-3.078, 3.072, 9.276], [0.037, 6.011, 9.3], [-3.115, 6.292, 9.301], [-0.098, 4.264, 10.811], [-2.972, 8.04, 10.813], [-2.674, 1.457, 10.847], [-3.48, 4.688, 10.847], [0.037, 1.458, 14.144], [-1.501, 6.077, 14.159], [1.577, 4.536, 14.17], [-3.041, 2.999, 14.175], [-0.731, 3.765, 15.354], [-3.812, 5.308, 15.355], [0.809, 6.841, 15.354], [-2.272, 8.384, 15.355], [-3.038, 2.994, 16.948], [0.04, 1.456, 16.939], [-1.498, 6.072, 16.944], [1.58, 4.534, 16.946], [-0.729, 3.764, 18.456], [-3.807, 5.304, 18.459], [0.811, 6.843, 18.464], [-2.267, 8.383, 18.458], [-3.039, 2.996, 20.048], [0.042, 1.458, 20.049], [-1.496, 6.076, 20.047], [1.585, 4.538, 20.047]]}, "structure_relaxed_in_r2scan": {"lattice_angstrom": [[3.079, 6.157, 0.0], [-6.157, 3.079, 0.0], [0.817, 2.189, 36.625]], "species": ["Se", "Se", "Se", "Se", "Se", "Se", "Se", "Se", "Si", "Si", "Si", "Si", "Si", "C", "C", "C", "C", "C", "Si", "Si", "Si", "Si", "Si", "C", "C", "C", "C", "C", "Si", "Si", "Si", "Si", "Si", "C", "C", "C", "C", "C", "Si", "Si", "Si", "Si", "Si", "C", "C", "C", "C", "C", "Si", "Si", "Si", "Si", "Si", "C", "C", "C", "C", "C", "Si", "Si", "Si", "Si", "Si", "C", "C", "C", "C", "C", "Si", "Si", "Si", "Si", "Si", "C", "C", "C", "C", "C", "Si", "Si", "Si", "Si", "Si", "C", "C", "C", "C", "C", "Si", "Si", "Si", "Si", "Si", "C", "C", "C", "C", "C", "Si", "Si", "Si", "Si", "Si", "Se", "Se", "Se", "Se", "Se", "Se", "Se", "Se", "Ta", "Ta", "Ta", "Ta", "Ta", "Ta", "Ta", "Ta", "Ta", "Ta", "Ta", "Ta", "Ta", "Ta", "Ta", "Ta"], "cartesian_positions_angstrom": [[-1.545, 1.579, -15.308], [-3.086, 6.198, -15.308], [-4.625, 3.118, -15.293], [-0.006, 4.659, -15.288], [0.082, 1.956, -11.944], [-0.082, 7.282, -11.944], [-2.715, 4.515, -11.92], [-3.441, 7.801, -11.919], [-4.475, 4.657, -10.394], [-1.682, 7.659, -10.393], [-1.539, 1.54, -10.368], [-1.201, 4.614, -10.259], [1.201, 4.623, -10.259], [-4.618, 3.08, -9.338], [-1.533, 3.046, -9.238], [1.533, 6.191, -9.237], [-1.558, 6.18, -9.234], [-4.599, 6.136, -9.234], [-3.081, 3.078, -8.186], [-6.155, 3.08, -8.186], [-3.079, 6.158, -8.153], [-0.01, 6.21, -8.148], [0.01, 3.027, -8.148], [0.0, 4.618, -7.103], [-3.084, 4.61, -7.082], [-3.072, 7.705, -7.082], [0.008, 1.515, -7.059], [-3.087, 1.565, -7.059], [-1.539, 4.614, -5.998], [1.54, 4.623, -5.998], [-1.539, 1.54, -5.982], [-1.545, 7.704, -5.98], [-4.612, 4.611, -5.98], [-4.618, 3.079, -4.889], [1.54, 3.081, -4.904], [1.535, 6.156, -4.9], [-1.535, 3.081, -4.899], [-1.54, 6.155, -4.904], [0.0, 6.157, -3.81], [-3.079, 3.079, -3.81], [-3.079, 6.157, -3.81], [0.0, 0.0, -3.81], [0.0, 3.079, -3.81], [-3.079, 1.539, -2.721], [-3.079, 4.618, -2.721], [-3.079, 7.696, -2.721], [0.0, 1.539, -2.721], [0.0, 4.618, -2.721], [1.539, 4.618, -1.633], [-1.539, 1.539, -1.633], [-1.539, 4.618, -1.633], [-1.539, 7.696, -1.633], [-4.618, 4.618, -1.633], [1.539, 6.157, -0.544], [-1.539, 3.079, -0.544], [-1.539, 6.157, -0.544], [-4.618, 3.079, -0.544], [1.539, 3.079, -0.544], [-3.079, 6.157, 0.544], [0.0, 0.0, 0.544], [0.0, 3.079, 0.544], [0.0, 6.157, 0.544], [-3.079, 3.079, 0.544], [-3.079, 7.696, 1.633], [0.0, 1.539, 1.633], [0.0, 4.618, 1.633], [-3.079, 1.539, 1.633], [-3.079, 4.618, 1.633], [-1.539, 4.618, 2.721], [-1.539, 7.696, 2.721], [-4.618, 4.618, 2.721], [1.539, 4.618, 2.721], [-1.539, 1.539, 2.721], [-1.539, 6.157, 3.81], [-4.618, 3.079, 3.81], [1.539, 3.079, 3.81], [1.539, 6.157, 3.81], [-1.539, 3.079, 3.81], [-0.003, 3.079, 4.906], [-0.006, 6.152, 4.892], [-3.078, 3.078, 4.893], [-3.072, 6.162, 4.892], [0.004, -0.001, 4.906], [-3.055, 4.625, 5.97], [-0.024, 7.688, 5.97], [-3.071, 7.69, 5.992], [-0.007, 4.623, 5.992], [-0.0, 1.539, 6.011], [-4.566, 4.626, 7.058], [-1.59, 1.529, 7.058], [1.54, 4.617, 7.064], [-1.54, 4.619, 7.095], [-1.538, 7.694, 7.096], [1.518, 6.138, 8.143], [-4.596, 6.174, 8.143], [-1.572, 3.072, 8.147], [-4.585, 3.084, 8.147], [-1.539, 6.156, 8.247], [-0.004, 2.739, 9.169], [0.005, 0.338, 9.169], [-3.078, 3.077, 9.276], [0.038, 6.013, 9.301], [-3.116, 6.298, 9.302], [-0.103, 4.254, 10.828], [-2.973, 8.058, 10.828], [-2.662, 1.456, 10.852], [-3.496, 4.698, 10.853], [0.036, 1.459, 14.142], [-1.5, 6.08, 14.15], [1.576, 4.539, 14.168], [-3.04, 3.001, 14.168], [-0.733, 3.769, 15.391], [-3.812, 5.311, 15.393], [0.809, 6.846, 15.385], [-2.27, 8.388, 15.388], [-3.04, 2.998, 16.978], [0.038, 1.461, 16.973], [-1.499, 6.076, 16.976], [1.579, 4.54, 16.979], [-0.731, 3.767, 18.503], [-3.81, 5.309, 18.506], [0.81, 6.846, 18.508], [-2.268, 8.387, 18.503], [-3.04, 2.997, 20.09], [0.041, 1.46, 20.096], [-1.498, 6.076, 20.089], [1.582, 4.54, 20.092]]}}], "notes_on_the_results": {"notes": ["at electron barriers under 0.02 eV the Fermi level is inside r²SCAN's own conduction band, whose electrons may hold the barrier up", "the search could add or remove atoms at the chemical potentials given, as if from a reservoir, and the interface energy includes what that gained; had the two crystals been their only source, with pure elements left over, the same cells would give 2.40 J/m², or less if those elements reacted in turn"]}, "run_times": ["structure search with the learned potential PET-MAD (127 atoms): 883 s on 16 vCPUs (AMD EPYC).", "r²SCAN relaxation in our DFT code (127 atoms): 135 s on 16 vCPUs (Intel Xeon).", "r²SCAN single point in our DFT code (127 atoms): 291 s on 16 vCPUs (Intel Xeon)."]}